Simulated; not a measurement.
{"formula": "Ag2CrTe4", "space_group": "Imma", "property": "surface energy and work function", "of": {"face": "(1 0 1)", "termination": "half a plane of Ag2Cr, with Te at 1.44 Å beneath it as cut"}, "method": {"name": "r²SCAN+rVV10 on a slab", "program": "dft"}, "notes": ["The cut leaves half of one plane on each side, and a face that ends in a whole plane can have very different values.", "The cut breaks 10.2 Ag–Te (2.82 to 2.87 Å) and 5.1 Cr–Te (2.70 to 2.71 Å) bonds per nm², for the two new faces together.", "The slab is bare and stoichiometric. A learned potential (PET-OMat) chose its cut and starting positions, from which r²SCAN+rVV10 relaxed it, with its middle held.", "The values leave out spin–orbit coupling.", "The remaining notes are on the crystal's structure and ground state.", "r²SCAN+rVV10 can give a metal moments that are too large, or that the real one lacks, and can choose the wrong order."], "caution": "Some of these results are doubtful; see the notes after them.", "values": {"surface_energy_J_per_m2": null, "work_function_eV": null}, "structure": {"cell": {"a": 7.98, "b": 8.409, "c": 11.462}, "sites": [["Ag", "4a", 0, 0, 0], ["Ag", "4e", 0, 0.25, 0.6349], ["Cr", "4c", 0.25, 0.25, 0.25], ["Te", "8h", 0, 0.0321, 0.2496], ["Te", "8i", 0.2353, 0.25, 0.0151]], "relaxed_in": "r²SCAN+rVV10", "starting_structure": "a calculated one from the Alexandria database", "slab": {"atoms": 56, "thickness_A": 13.1, "surface_cell": {"a": 8.41, "b": 13.97, "gamma": 90.0}}}, "ground_state": {"method": "r²SCAN+rVV10", "program": "dft", "energy_above_hull_meV_per_atom": 80, "magnetic_order": "antiferromagnetic"}, "notes_on_the_results": {"notes": ["More than 3.5 Å below the face, neighbouring atoms move 0.5 Å against each other as the slab relaxes, so it may no longer be a piece of this crystal. So its figures are unreliable, and none is given as a value."], "on_the_method": {"known_error": "None applies, since it gives no value."}}, "run_times": {"this_property": ["The learned potential PET-OMat, first guess at the structure, which DFT may not use (28 atoms): 8 s on 4 vCPUs (AMD EPYC).", "The learned potential PET-OMat, screening and relaxations of candidate slabs, 3 runs (at most 96 atoms): from 87 s (1 face) to 5.6 min (10 faces) on 16 vCPUs (Intel Xeon), summing to 10 min.", "r²SCAN+rVV10 relaxation in a fixed cell, 4 runs (56 atoms, spin-polarised, cell with vacuum): from 7.9 min (15 k-points, 7 steps) to 19 min (15 k-points, 8 steps) on 16 vCPUs (Intel Xeon), summing to 48 min.", "r²SCAN+rVV10 single point, 7 runs (spin-polarised): from 1.8 min (28 atoms, 280 k-points) to 19 min (56 atoms, 35 k-points, cell with vacuum) on 16 vCPUs (Intel Xeon), summing to 48 min.", "Together these used 28 vCPU-hours.", "These runs were for 4 cuts of its faces together."]}}